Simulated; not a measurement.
{"what": "the O 1s XPS line, atom by atom", "series": ["the O 1s line in this stack, by the atom's bonds and depth, with typical atoms of the commonest and the most unlike bondings"], "stack": "GeO₂ on Ge(001) (model 2)", "model": "The clean cell has 192 atoms and is 11.4 × 11.4 Å in the plane. It repeats 18 Å of Ge and 10 Å of amorphous GeO₂, with no vacuum. In the plane the Ge has r²SCAN's lattice constant (a = 5.677 Å). The film is one small, fully bonded network of about 3.7 g/cm³, which stands in for the glass. The channel's atoms with one, two and three bonds to O number 3, 6 and 1 at interface 1, and 3, 3 and 4 at interface 2. The cell is one of 48 networks that were annealed by switching bonds under a model of springs, with four H atoms on chosen sorts of site. The learned potential PET-MAD relaxed the lowest, and r²SCAN chose among eight for a low energy, a clean gap, a small field in the channel and a usual density. The cell was aged until 47 anneals and pushes with PET-MAD proposed nothing that r²SCAN put 0.01 eV lower. r²SCAN then relaxed its atoms and its period. A real interface has many local structures, and this is only one.", "method": "XPS binding energies by ΔSCF in VASP 6.6.1, with plane waves to 420 eV and PAW potentials, in the screened hybrid HSE06, the meta-GGA r²SCAN and the GGA PBEsol, each self-consistent. A binding energy is the total energy with one core electron taken from one atom, less the ground state's, with the atoms held. The valence electrons relax about the hole. The hole is spherical and has no spin, and the other core electrons are frozen, so there are no multiplets, spin–orbit splittings, satellites or widths. The structures were relaxed beforehand in our DFT code's HSE06. The runs have the one k-point (¼, ¼, ¼). The electron leaves the cell, and the hole's periodic images are removed by this study's own solution of Komsa and Pasquarello's model, with the layers' calculated optical permittivities. That leaves a lone hole at its nearest interface, with the thick layer on each side going on for ever, and with any layer of under 8.5 Å between them as it is. No layer has free carriers. The PAW files are Ge_d_GW, H and O. VASP's warning from BRMIX comes once, as a charged cell's run starts from neutral atoms' densities, and is harmless there. Where mixing didn't settle, a run went on by direct minimisation, and any error from FEXCP is that first try's.", "known_errors": "Against measurements, this study's HSE06 values (r²SCAN's at metals) were off on average by 0.32 eV (28.4%) in 55 shifts of atoms at interfaces or defects (with the right sign in 50 of the 51 of 0.3 eV or more), 0.33 eV (12.1%) in 16 shifts between layers (with the right sign in 16 of the 16 of 0.3 eV or more) and 0.42 eV (42% of a typical shift of 1 eV) in 38 lines counted from another element's or from a metal's Fermi level. Our marks are 25% with nine right signs in ten for each of the first two groups, and 0.5 eV for the third. By those, the first misses. Without GeO₂'s values, whose miss led us to change Ge's PAW file, the first group was 0.29 eV (26.6%) off, and the first misses. 49 more measured values have no calculated one. A measured peak's assignment to a bonding is itself often inferred, and some were measured on another shell, as Ga's and Ge's 3d. Of the shifts in the first two groups, O's 12 were 0.50 eV (32.1%) off. As a test of the frozen core, HSE06's shifts between gas molecules were set against all-electron ΔSCF in PySCF: O 1s was, on average over 15 shifts, 0.02 eV (1%) off. In r²SCAN, a cell of twice the area moved six shifts in three clean stacks by up to 0.04 eV (4% of a shift of 1 eV), and a 4 × 4 mesh of k-points by up to 0.01. A shift between two layers includes this model's interface dipole. Its error can only be judged from the band offsets, which have the functional's own error too. In our DFT code's HSE06 its barrier for holes from Ge into amorphous GeO₂, as a mean over its interfaces, is 0.71 eV (18%) under the median of 3 laboratories' measurements, which span 0.9 eV.", "conventions": "A shift is positive where the binding energy is higher, and counts from a layer's mean line in the clean stack: O 1s from that of the amorphous GeO₂. A mean line is that of the layer's regular inner atoms, with their mean initial state and the mean screening of up to three of them. A shift's initial-state part is that of the core's Kohn–Sham level in the ground state, and its final-state part is the rest, which comes from how the hole is screened. Each binding energy is calculated as a difference from the same line in a gas, and put on an absolute scale by the measured O 1s at 539.9 eV in H₂O (as given in Huang, J. Chem. Theory Comput., 20, 7990, 2024). A shift uses no measured value. The valence edge of Ge is its bulk's, at the layer's middle in the clean stack, in each functional's own bands, and a crystal's includes spin–orbit coupling. Its distance from this cell's last filled level is our DFT code's, with r²SCAN's for PBEsol. A measurement from the Fermi level is higher by that level's height over the edge. An IAO charge is an atom's charge in our DFT code's intrinsic atomic orbitals, in HSE06, without the hole. Atoms keep their numbers in the clean stack. A depth counts from the plane that divides two layers, which an interface's own atoms can lie on either side of. Both interfaces are Ge(001) under GeO₂.", "mean_lines": [{"line": "O 1s", "layer": "amorphous GeO₂", "inner_atoms": 23, "of_which_a_hole_counts_in_the_mean": 3, "shift_eV": "the zero", "O 1s binding energy from the valence edge of Ge, eV": {"HSE06": 531.27, "r²SCAN": 531.46, "PBEsol": 531.68}, "standard_deviation_of_their_initial_state_shifts_in_PBEsol_eV": 0.1, "slope_of_the_layer's_initial_state_shifts_along_z_in_PBEsol_eV_per_nm": 0.16, "part of the line that is screening by the other layers, in the continuum model, eV": -0.22}], "atoms_with_a_hole": [{"atom": "O184", "place": "1.7 Å into the Ge from interface 1", "bonds_angstrom": {"Ge95": 1.758, "Ge94": 1.762}, "bond_angles_degrees": [143], "iao_charge": -0.82, "O 1s shift, eV": {"HSE06": -1.2, "r²SCAN": -1.15, "PBEsol": -1.13}, "parts_of_PBEsol's_shift_eV": {"initial_state": -0.07, "final_state": -1.06}}, {"atom": "O178", "place": "4.6 Å into the amorphous GeO₂ from interface 1", "bonds_angstrom": {"Ge3": 1.735, "Ge123": 1.74}, "bond_angles_degrees": [118], "iao_charge": -0.83, "O 1s shift, eV": {"HSE06": -0.01, "r²SCAN": -0.02, "PBEsol": -0.01}, "parts_of_PBEsol's_shift_eV": {"initial_state": -0.02, "final_state": 0.01}}, {"atom": "O144", "place": "4.9 Å into the amorphous GeO₂ from interface 1", "bonds_angstrom": {"Ge115": 1.725, "Ge4": 1.733}, "bond_angles_degrees": [154], "iao_charge": -0.85, "O 1s shift, eV": {"HSE06": 0.12, "r²SCAN": 0.12, "PBEsol": 0.09}, "parts_of_PBEsol's_shift_eV": {"initial_state": 0.07, "final_state": 0.02}}, {"atom": "O189", "place": "5.0 Å into the amorphous GeO₂ from interface 2", "bonds_angstrom": {"Ge124": 1.742, "Ge108": 1.748}, "bond_angles_degrees": [142], "iao_charge": -0.85, "O 1s shift, eV": {"HSE06": -0.11, "r²SCAN": -0.11, "PBEsol": -0.13}, "parts_of_PBEsol's_shift_eV": {"initial_state": -0.09, "final_state": -0.04}}, {"atom": "O104", "place": "4.0 Å into the amorphous GeO₂ from interface 2", "bonds_angstrom": {"H105": 0.971, "Ge128": 1.733}, "bond_angles_degrees": [110], "iao_charge": -0.82, "O 1s shift, eV": {"HSE06": -0.04, "r²SCAN": -0.02, "PBEsol": -0.12}, "parts_of_PBEsol's_shift_eV": {"initial_state": -0.51, "final_state": 0.39}}], "agreement_of_the_functionals_on_those_shifts": {"margin": 0.1, "all methods": {"on_each_atom's_sign": {"agree": 2, "disagree": 0, "too_close_to_tell": 3}, "on_each_pair's_order": {"agree": 6, "disagree": 0, "too_close_to_tell": 4}}, "r²SCAN against HSE06": {"on_each_atom's_sign": {"agree": 3, "disagree": 0, "too_close_to_tell": 2}, "on_each_pair's_order": {"agree": 7, "disagree": 0, "too_close_to_tell": 3}, "mean_difference": 0.012, "mean_absolute_difference_as_percent_of_the_mean_size": 5.4, "mean_absolute_difference_in_changes_between_atoms_as_percent_of_their_mean_size": 5.1}, "PBEsol against HSE06": {"on_each_atom's_sign": {"agree": 2, "disagree": 0, "too_close_to_tell": 3}, "on_each_pair's_order": {"agree": 6, "disagree": 0, "too_close_to_tell": 4}, "mean_difference": -0.012, "mean_absolute_difference_as_percent_of_the_mean_size": 13.5, "mean_absolute_difference_in_changes_between_atoms_as_percent_of_their_mean_size": 12.0}}, "PBEsol's initial-state shifts of all the O atoms, with no hole": [{"layer": "amorphous GeO₂", "bonded_to": "two Ge", "atoms": 63, "mean_eV": -0.01, "range_eV": [-0.44, 0.25]}, {"layer": "amorphous GeO₂", "bonded_to": "one Ge and one H", "atoms": 1, "mean_eV": -0.51}], "median minutes for one hole on 32 CPUs, with each functional starting from the last one's orbitals": {"PBEsol": 6.8, "r²SCAN": 6.7, "HSE06": 53.0}, "run_times": ["single points of the ground state in VASP, in PBEsol, then r²SCAN, then HSE06 (192 atoms): 7,122 s on 32 vCPUs (AMD EPYC).", "single points with a core hole in VASP, in PBEsol, then r²SCAN, then HSE06, 5 runs (192 atoms): 2,887 to 6,057 s each on 32 vCPUs (AMD EPYC, Intel Xeon)."]}